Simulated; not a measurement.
{"formula": "Nb2Ni3Ga", "space_group": "Fmmm", "property": "plasma frequency and Fermi velocity", "method": {"name": "r²SCAN", "program": "The DFT code and BoltzTraP2 26.3.1", "known_error": "In our tests on 28 metals, its plasma frequencies missed the measured ones by 13% in the median and were mostly too high, most of all in the magnets Fe and FeSn, at 1.7 and 2.6 times the measured."}, "notes": ["BoltzTraP2 interpolated the bands from 520 irreducible k-points. The sums over the Fermi surface are at 300 K, without spin–orbit coupling. The plasma frequency is Drude's, unscreened. All electrons are taken to have one mean free path λ, which isn't calculated. Correlations that make electrons heavier are left out."], "caution": "The crystal's structure or ground state is in some doubt; see the notes after the results.", "structure": {"cell": {"a": 5.238, "b": 8.404, "c": 14.556}, "sites": [["Nb", "8f", 0.25, 0.25, 0.25], ["Nb", "8g", 0.2442, 0, 0], ["Ni", "8i", 0, 0, 0.1683], ["Ni", "16m", 0, 0.2484, 0.4161], ["Ga", "8i", 0, 0, 0.3346]], "relaxed_in": "r²SCAN", "starting_structure": "a calculated one from the Alexandria database"}, "values": {"plasma_frequency_eV": 4.24, "rms_fermi_velocity_1e5_m_per_s": 3.99, "resistivity_times_mean_free_path_1e-16_ohm_m2": 12.3, "lowest_plasma_frequency_eV": 3.01, "highest_plasma_frequency_eV": 5.91, "resistivity_times_mean_free_path_along_best_axis_1e-16_ohm_m2": 7.52, "resistivity_times_mean_free_path_along_worst_axis_1e-16_ohm_m2": 19.4}, "ground_state": {"method": "r²SCAN", "program": "dft", "energy_above_hull_meV_per_atom": 56, "magnetic_order": "none"}, "notes_on_the_results": {"notes": ["The plasma frequency is 5.91 eV along a, 3.14 along b and 3.01 along c, with a root mean square of 4.24. On their own k-mesh, these sums have 0.57 states per eV and atom at the Fermi level.", "The resistivity times λ is 7.52 × 10⁻¹⁶ Ω m² along a, 17.0 along b and 19.4 along c, with a harmonic mean of 12.3.", "The remaining notes are on the crystal's structure and ground state.", "Another structure of this formula, one from the Materials Project in space group P6_3/mmc, lies 33 meV per atom below the crystal."]}, "run_times": {"this_property": ["r²SCAN single point with band energies, 5 runs (12 atoms, 288 k-points): from 14 s (bands at 97 k-points) to 34 s (bands at 320 k-points) on 16 vCPUs (Intel Xeon), summing to 2.0 min.", "BoltzTraP2, band interpolation and Boltzmann transport, 3 runs (12 atoms, 7 bands): from 5 s (520 irreducible k-points) to 7 s (97 irreducible k-points) on 4 vCPUs (AMD EPYC), summing to 18 s.", "Together these used 34 vCPU-minutes."]}}